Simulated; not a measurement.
{"formula": "In3I2Cl", "space_group": "I4/mmm", "property": "electric field gradients and quadrupole couplings", "method": {"name": "r²SCAN+rVV10", "program": "dft", "known_error": "In our tests on 74 crystals, 83 quadrupole couplings of various elements lay typically 10% from the measured ones, and within 25% four times in five, though small ones can be far off."}, "notes": ["The gradients are for atoms at rest. Vzz is the tensor's principal value of largest size. A coupling is the size of eQVzz/h, for the isotope's tabulated quadrupole moment Q (Stone, IAEA, INDC(NDS)-0833, 2021). A site's number counts its element's sites in the structure's order.", "Spin–orbit coupling is left out, which can move the gradients at and beside In and I. In our tests it moved some heavy elements' by next to nothing, and Bi's in Bi₂Se₃ by over half."], "caution": "The crystal's structure or ground state is in some doubt; see the notes after the results.", "values": {"sites": {"In1": {"Vzz_1e21_V_per_m2": -5.58, "asymmetry": 0.0, "isotope": "115In", "quadrupole_coupling_size_MHz": 104, "highest_NQR_line_MHz": 17.4}, "In2": {"Vzz_1e21_V_per_m2": 2.01, "asymmetry": 0.0, "isotope": "115In", "quadrupole_coupling_size_MHz": 37.5, "highest_NQR_line_MHz": 6.25}, "I": {"Vzz_1e21_V_per_m2": 0.67, "asymmetry": 0.0, "isotope": "127I", "quadrupole_coupling_size_MHz": 11.2, "highest_NQR_line_MHz": 3.36}, "Cl": {"Vzz_1e21_V_per_m2": 0.066, "asymmetry": 0.0, "Vzz_axis": "along c (towards a neighbouring In)", "isotope": "35Cl", "quadrupole_coupling_size_MHz": 0.13, "highest_NQR_line_MHz": 0.065}}}, "structure": {"cell": {"a": 4.755, "c": 20.009}, "sites": [["In", "2a", 0, 0, 0], ["In", "4e", 0, 0, 0.3445], ["I", "4e", 0, 0, 0.1726], ["Cl", "2b", 0, 0, 0.5]], "relaxed_in": "r²SCAN+rVV10", "starting_structure": "a calculated one from the Alexandria database"}, "ground_state": {"method": "r²SCAN+rVV10", "program": "dft", "energy_above_hull_meV_per_atom": 97, "magnetic_order": "none"}, "notes_on_the_results": {"notes": ["By Löwdin's projections, Cl's p orbital along the axis of Vzz holds 1.79 electrons, and the two across it 1.83 each on average. These counts move charge from anions to cations, so they compare only between sites with like neighbours, and to about 0.03 electron. In our tests an imbalance of under 0.2 electron followed the gradient poorly.", "The remaining notes are on the crystal's structure and ground state.", "At its size, the gap in r²SCAN+rVV10 is typically 20 to 40% too narrow, by our tests, and can be under half the real one."]}, "run_times": {"this_property": ["r²SCAN+rVV10 single point with electric field gradients (6 atoms, 243 k-points): 16 s on 4 vCPUs (Intel Xeon).", "r²SCAN+rVV10 single point (6 atoms, 243 k-points): 34 s on 4 vCPUs (Intel Xeon).", "Together these used 3.3 vCPU-minutes."]}}